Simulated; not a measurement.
{"formula": "Sr(VO)2(PO4)2·4H2O", "space_group": "Cc", "property": "a calculation that gave no result", "of": {"calculation": "magnetocrystalline anisotropy", "settings": {"functional": "r2SCAN", "self-consistent": false}}, "method": {"name": "magnetocrystalline anisotropy, for the crystal as relaxed in r²SCAN+U (U = 1 eV on V)", "program": "dft"}, "notes": ["The remaining notes are on the crystal's structure and ground state.", "r²SCAN+U can choose the wrong magnetic order, or give one to a crystal that really has none.", "A U can give moments to a compound with one d electron that really has none, as it does the metal SrVO₃, and VO₂, whose ions really pair."], "caution": "The crystal's structure or ground state is in some doubt; see the notes after the results.", "structure": {"cell": {"a": 9.015, "b": 8.996, "c": 12.818, "beta": 100.48}, "sites": [["Sr", "4a", 0.0067, 0.1902, 0.0009], ["V", "4a", 0.1226, 0.1098, 0.7044], ["V", "4a", 0.1484, 0.3853, 0.2925], ["H", "4a", 0.0575, 0.144, 0.4488], ["H", "4a", 0.2254, 0.5014, 0.5004], ["H", "4a", 0.2049, 0.0682, 0.5059], ["H", "4a", 0.1967, 0.3403, 0.5409], ["H", "4a", 0.3415, 0.288, 0.0595], ["H", "4a", 0.2966, 0.3166, 0.9345], ["H", "4a", 0.4176, 0.0039, 0.4323], ["H", "4a", 0.4327, 0.0248, 0.0549], ["P", "4a", 0.386, 0.1403, 0.2455], ["P", "4a", 0.3864, 0.3598, 0.7478], ["O", "4a", -0.002, 0.4619, 0.8169], ["O", "4a", 0.0044, 0.2287, 0.3264], ["O", "4a", 0.0992, 0.0874, 0.5135], ["O", "4a", 0.111, 0.3689, 0.1663], ["O", "4a", 0.1381, 0.1164, 0.8306], ["O", "4a", 0.2136, 0.3957, 0.4786], ["O", "4a", 0.2591, 0.315, 1.0008], ["O", "4a", 0.2588, 0.0533, 0.1765], ["O", "4a", 0.277, 0.2558, 0.6757], ["O", "4a", 0.3053, 0.4561, 0.8186], ["O", "4a", 0.3243, 0.2442, 0.323], ["O", "4a", 0.3886, 0.0404, 0.4977], ["O", "4a", 0.4599, 0.4544, 0.6705], ["O", "4a", 0.4655, 0.2278, 0.167]], "relaxed_in": "r²SCAN+U (U = 1 eV on V)", "starting_structure": "a measured one from the Crystallography Open Database"}, "ground_state": {"method": "r²SCAN+U", "program": "dft", "energy_above_hull_meV_per_atom": 0, "magnetic_order": "ferromagnetic", "kind_of_order_is_decided_in_this_method": false}, "notes_on_the_results": {"notes": ["The anisotropy is not settled, since second variation couldn't be solved, and self-consistent runs alone aren't made for an order of so low a symmetry. The finest k-mesh has 30 points, with a smearing of 0.05 eV.", "The remaining notes are on the crystal's structure and ground state.", "The magnetic order is undecided, since the lowest states are too close to rank with confidence.", "The gap depends on the order: in r²SCAN+U and on the same k-points, another state, with opposed spins and no net moment, has a gap that is 0.23 eV wider."]}, "run_times": {"this_calculation": ["r²SCAN single point with force-theorem magnetic anisotropy, stopped by an error (54 atoms, 30 k-points, spin-polarised): 2.3 min on 16 vCPUs (AMD EPYC).", "r²SCAN single point (54 atoms, 30 k-points, spin-polarised): 49 s on 16 vCPUs (AMD EPYC).", "pymatgen, Ewald sums of magnetic dipoles: 1 s on 4 vCPUs (AMD EPYC).", "Together these used 50 vCPU-minutes."]}}